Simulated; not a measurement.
{"formula": "Ca2ThH8", "space_group": "Immm", "property": "electric field gradients and quadrupole couplings", "method": {"name": "r²SCAN", "program": "dft", "known_error": "In our tests on 74 crystals, 83 quadrupole couplings of various elements lay typically 10% from the measured ones, and within 25% four times in five, though small ones can be far off."}, "notes": ["The gradients are for atoms at rest. Vzz is the tensor's principal value of largest size. A coupling is the size of eQVzz/h, for the isotope's tabulated quadrupole moment Q (Stone, IAEA, INDC(NDS)-0833, 2021). A site's number counts its element's sites in the structure's order.", "Spin–orbit coupling is left out, which can move the gradients at and beside Th. In our tests it moved some heavy elements' by next to nothing, and Bi's in Bi₂Se₃ by over half.", "We haven't compared a gradient at Th with measurement, so the known error doesn't cover it.", "Our tests had no ²H.", "The remaining notes are on the crystal's structure and ground state.", "The gap in r²SCAN is typically 20 to 30% too narrow, by our tests."], "structure": {"cell": {"a": 3.653, "b": 5.645, "c": 11.299}, "sites": [["Ca", "4i", 0, 0, 0.3209], ["Th", "2a", 0, 0, 0], ["H", "4h", 0, 0.2245, 0.5], ["H", "4j", 0.5, 0, 0.139], ["H", "8l", 0, 0.2637, 0.1557]], "relaxed_in": "r²SCAN", "starting_structure": "a calculated one from the Alexandria database"}, "values": {"sites": {"Ca": {"Vzz_1e21_V_per_m2": 1.1, "asymmetry": 0.35, "Vzz_axis": "along c", "isotope": "43Ca", "quadrupole_coupling_size_MHz": 1.09, "highest_NQR_line_MHz": 0.23}, "Th": {"Vzz_1e21_V_per_m2": 12.6, "asymmetry": 0.05, "isotope": "229Th", "quadrupole_coupling_size_MHz": 950, "highest_NQR_line_MHz": 285}, "H1": {"Vzz_1e21_V_per_m2": -0.111, "asymmetry": 0.5, "isotope": "2H", "quadrupole_coupling_size_MHz": 0.0077, "highest_NQR_line_MHz": 0.0067}, "H2": {"Vzz_1e21_V_per_m2": -0.26, "asymmetry": 0.55, "isotope": "2H", "quadrupole_coupling_size_MHz": 0.018, "highest_NQR_line_MHz": 0.016}, "H3": {"Vzz_1e21_V_per_m2": 0.23, "asymmetry": 0.37, "isotope": "2H", "quadrupole_coupling_size_MHz": 0.016, "highest_NQR_line_MHz": 0.013}}}, "ground_state": {"method": "r²SCAN", "program": "dft", "energy_above_hull_meV_per_atom": 0, "magnetic_order": "none"}, "run_times": {"this_property": ["r²SCAN single point with electric field gradients (11 atoms, 320 k-points): 13 s on 4 vCPUs (Intel Xeon)."]}}